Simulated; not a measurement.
{"formula": "Ti5ZnAl3", "space_group": "P6_3/mcm", "property": "plasma frequency and Fermi velocity", "method": {"name": "r²SCAN", "program": "The DFT code and BoltzTraP2 26.3.1", "known_error": "In our tests on 28 metals, its plasma frequencies missed the measured ones by 13% in the median and were mostly too high, most of all in the magnets Fe and FeSn, at 1.7 and 2.6 times the measured."}, "notes": ["BoltzTraP2 interpolated the bands from 1008 irreducible k-points. The sums over the Fermi surface are at 300 K, without spin–orbit coupling. The plasma frequency is Drude's, unscreened. All electrons are taken to have one mean free path λ, which isn't calculated. Correlations that make electrons heavier are left out.", "These are the figures of the magnetic order that is given, and can change much with that order."], "caution": "The crystal's structure or ground state is in some doubt; see the notes after the results.", "values": {"plasma_frequency_eV": 2.06, "rms_fermi_velocity_1e5_m_per_s": 2.13, "resistivity_times_mean_free_path_1e-16_ohm_m2": 26.8, "lowest_plasma_frequency_eV": 1.54, "highest_plasma_frequency_eV": 2.83, "resistivity_times_mean_free_path_along_best_axis_1e-16_ohm_m2": 15.4, "resistivity_times_mean_free_path_along_worst_axis_1e-16_ohm_m2": 42.6}, "structure": {"cell": {"a": 7.869, "c": 5.423}, "sites": [["Ti", "4d", "1/3", "2/3", 0], ["Ti", "6g", 0.3003, 0, 0.25], ["Zn", "2b", 0, 0, 0], ["Al", "6g", 0.6356, 0, 0.25]], "relaxed_in": "r²SCAN", "starting_structure": "a calculated one from the Alexandria database"}, "ground_state": {"method": "r²SCAN", "program": "dft", "energy_above_hull_meV_per_atom": 29, "magnetic_order": "antiferromagnetic"}, "notes_on_the_results": {"notes": ["The plasma frequency is 1.54 eV in the ab plane and 2.83 along c, with a root mean square of 2.06. On their own k-mesh, these sums have 0.58 states per eV and atom at the Fermi level.", "The resistivity times λ is 42.6 × 10⁻¹⁶ Ω m² in the ab plane and 15.4 along c, with a harmonic mean of 26.8.", "The remaining notes are on the crystal's structure and ground state.", "DFT often gives a metal weak moments that the real one lacks, so this one's may not be real."]}, "run_times": {"this_property": ["r²SCAN single point with band energies, 10 runs (18 atoms, 441 k-points, spin-polarised): from 59 s (bands at 84 k-points) to 3.6 min (bands at 504 k-points) on 16 vCPUs (Intel Xeon), summing to 21 min.", "BoltzTraP2, band interpolation and Boltzmann transport, 5 runs (18 atoms, 22 bands): from 4 s (171 irreducible k-points) to 24 s (1,008 irreducible k-points) on 4 vCPUs (Intel Xeon), summing to 54 s.", "Together these used 5.6 vCPU-hours."]}}